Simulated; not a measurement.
{"formula": "Sr3LaMn2Ti2O12", "space_group": "P1", "property": "Bader charges", "method": {"name": "r²SCAN+U (U = 1.7 eV on Mn and 1.4 eV on Ti), with Bader's analysis of the density", "program": "our DFT code", "known_error": "In our tests on over 100 crystals, our DFT code's and VASP's mean charges of an element differed by 0.01 e in the median, and by about 0.3 e at most, in perchlorates, where our DFT code's match a calculation with all the electrons."}, "notes": ["Sites are numbered by element in the order of the structure's list, and are given only where an element's atoms differ by 0.05 e or more.", "A Bader charge is not an oxidation state: in a salt it's usually smaller, and in an alloy it also counts how the atoms share the space.", "Our own script averages the atoms' charges, and gives any maximum of the density on a bond between two like atoms of a non-metal or metalloid to those atoms.", "The remaining notes are on the crystal's structure and ground state.", "In our tests on oxides, the gap in r²SCAN with a U missed measured ones by 0.5 eV on average, and was about as often too wide as too narrow.", "r²SCAN+U can choose the wrong magnetic order, or give one to a crystal that really has none."], "caution": "The crystal's structure or ground state is in some doubt; see the notes after the results.", "values": {"mean_charges_e": {"Sr": 1.62, "La": 2.17, "Mn": 1.92, "Ti": 2.36, "O": -1.3}, "charges_of_unlike_sites_e": {"Mn1": 1.87, "Mn2": 1.97, "O1": -1.32, "O2": -1.27, "O3": -1.3, "O4": -1.29, "O5": -1.33, "O6": -1.35, "O7": -1.27, "O8": -1.32, "O9": -1.28, "O10": -1.3, "O11": -1.33, "O12": -1.26}, "mean_basin_volumes_Å3": {"Sr": 15.2, "La": 17.2, "Mn": 7.0, "Ti": 6.6, "O": 12.1}}, "structure": {"cell": {"a": 5.432, "b": 5.53, "c": 9.45, "alpha": 74.76, "beta": 73.45, "gamma": 60.73}, "sites": [["Sr", "1a", 0, 0, 0], ["Sr", "1a", 0.2491, 0.2543, 0.2511], ["Sr", "1a", 0.7498, 0.7519, 0.7455], ["La", "1a", 0.4994, 0.5058, 0.4966], ["Mn", "1a", 0.1235, 0.1271, 0.6229], ["Mn", "1a", 0.8724, 0.8827, 0.3745], ["Ti", "1a", 0.3743, 0.3755, 0.871], ["Ti", "1a", 0.6243, 0.6287, 0.1221], ["O", "1a", 0.014, 0.5139, 0.014], ["O", "1a", 0.0572, 0.9756, 0.4846], ["O", "1a", 0.2043, 0.2622, 0.7608], ["O", "1a", 0.2313, 0.7418, 0.2407], ["O", "1a", 0.2707, 0.7248, 0.7478], ["O", "1a", 0.5017, 0.9928, 0.9986], ["O", "1a", 0.5138, 0.0403, 0.5105], ["O", "1a", 0.5438, 0.477, 0.9903], ["O", "1a", 0.7013, 0.7793, 0.2677], ["O", "1a", 0.7381, 0.23, 0.7297], ["O", "1a", 0.749, 0.2656, 0.2568], ["O", "1a", 0.9784, 0.5251, 0.4941]], "relaxed_in": "r²SCAN+U (U = 1.7 eV on Mn and 1.4 eV on Ti)", "starting_structure": "a calculated one from the Materials Project"}, "ground_state": {"method": "r²SCAN+U", "program": "our DFT code", "energy_above_hull_meV_per_atom": 10, "magnetic_order": "antiferromagnetic"}, "notes_on_the_results": {"notes": ["The remaining notes are on the crystal's structure and ground state.", "The crystal's relaxation began in space group Cm with 20 atoms in the primitive cell, and didn't keep that symmetry.", "The pattern of the opposed spins is in doubt, since the order that was lowest in rougher runs seems to lack a change of structure by which the ground state gained."]}, "run_times": {"this_property": ["Our DFT code, r²SCAN+U single point with Bader charges (40 atoms, 96 k-points, spin-polarised): 3.9 min on 16 vCPUs (AMD EPYC)."]}}